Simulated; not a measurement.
{"formula": "MnSeO3", "space_group": "P2_1/c", "property": "dielectric response", "method": {"name": "r²SCAN+U (U = 1.7 eV on Mn) finite displacements for the vibrations and the Born charges, by forces and Berry phases, and HSE06 perturbation theory for the electronic permittivity, at 0 K, in its magnetic order", "program": "dft", "known_error": "In our tests of this method on magnetic insulators in which HSE06 gave a value, most of them with a U, the electronic permittivity was typically 5% from the measured one (12 crystals, whose mean errors reached 10%), and the static one typically 7% (15, many measured at room temperature, whose mean errors reached 21%)."}, "notes": ["Perturbation theory here doesn't take r²SCAN with spin, so the electronic permittivity is HSE06's, on the same structure.", "The indices and the reflectance, at normal incidence, hold well below the gap and above the vibrations, and the polarisability is by Clausius and Mossotti's relation. A single permittivity is a mean over directions, and the single index and the reflectance follow from the mean electronic permittivity. The principal indices are listed lowest first, and the birefringence is their spread.", "Tensors have x along a and y in the plane of a and b, and a Born tensor is that of the atom at its site's listed position, with a row for each direction of the field. An element's sites are numbered in the structure's order.", "The listed frequencies are harmonic, at Γ and transverse, with each degenerate set given once. Stability away from Γ wasn't calculated.", "The remaining notes are on the crystal's structure and ground state.", "A real form can lie above another if it is made at high pressure or temperature. DFT can also misrank two forms, as r²SCAN puts rutile above anatase, and hcp Co above bcc.", "In our tests on oxides, the gap in r²SCAN with a U missed measured ones by 0.5 eV on average, and was about as often too wide as too narrow.", "r²SCAN+U can choose the wrong magnetic order, or give one to a crystal that really has none."], "caution": "The crystal's structure or ground state is in some doubt; see the notes after the results.", "values": {"static_permittivity": 8.53, "electronic_permittivity": 3.18, "ionic_permittivity": 5.35, "refractive_index": 1.78, "principal_refractive_indices": [1.748, 1.792, 1.806], "birefringence": 0.058, "reflectance_below_the_gap": 0.079, "electronic_polarisability_Å3_per_formula_unit": 7.53, "static_permittivity_tensor": [[9.05, 0, -0.43], [0, 8.4, 0], [-0.43, 0, 8.12]], "electronic_permittivity_tensor": [[3.21, 0, -0.01], [0, 3.06, 0], [-0.01, 0, 3.26]], "born_charges_e": [{"site": "Mn1", "mean": 2.54, "tensor": [[2.69, 0.08, -0.1], [0.32, 2.2, -0.05], [-0.28, 0.2, 2.73]]}, {"site": "Mn2", "mean": 2.42, "tensor": [[2.28, 0.09, -0.11], [0.3, 2.48, 0.09], [0.08, 0.1, 2.5]]}, {"site": "Se1", "mean": 2.65, "tensor": [[2.69, 0.76, 0.13], [0.72, 1.86, -0.18], [0.04, -0.18, 3.39]]}, {"site": "Se2", "mean": 2.5, "tensor": [[2.87, 0.1, -0.11], [0.13, 2.65, 0.76], [-0.06, 0.76, 1.97]]}, {"site": "O1", "mean": -1.61, "tensor": [[-1.33, -0.12, 0.7], [0.23, -0.83, -0.33], [1.02, 0.33, -2.67]]}, {"site": "O2", "mean": -1.83, "tensor": [[-1.97, -0.36, -0.78], [-0.05, -1.1, 0.19], [-1.12, -0.33, -2.43]]}, {"site": "O3", "mean": -1.65, "tensor": [[-1.79, 0.52, -0.53], [0.75, -1.69, 0.71], [-0.18, 0.24, -1.45]]}, {"site": "O4", "mean": -1.76, "tensor": [[-1.84, 1.38, 0.21], [0.75, -2.14, 0.24], [0.19, 0.26, -1.29]]}, {"site": "O5", "mean": -1.58, "tensor": [[-1.99, 0.56, 0.69], [0.26, -1.22, 0.29], [0.25, 0.02, -1.52]]}, {"site": "O6", "mean": -1.68, "tensor": [[-1.59, 0.37, -0.13], [0.44, -2.22, -0.13], [0.06, -0.63, -1.23]]}], "infrared_active_frequencies_cm-1": [59, 62, 68, 77, 79, 82, 97, 103, 111, 120, 126, 131, 137, 140, 145, 157, 165, 176, 179, 190, 197, 205, 205, 213, 230, 235, 235, 253, 258, 268, 273, 288, 308, 352, 355, 383, 401, 411, 412, 435, 446, 463, 473, 497, 503, 658, 667, 710, 714, 725, 728, 755, 769, 812, 815, 856, 880], "permittivity_that_each_adds": [0.01, 0.06, 0.03, 0.04, 0.17, 0.69, 0.09, 0.01, 0.02, 0.79, 0.02, 0.15, 0.0, 0.11, 0.01, 0.07, 0.04, 0.28, 0.0, 0.13, 0.18, 0.13, 0.02, 0.25, 0.03, 0.34, 0.0, 0.02, 0.04, 0.04, 0.13, 0.12, 0.09, 0.01, 0.02, 0.07, 0.09, 0.04, 0.03, 0.1, 0.02, 0.0, 0.01, 0.0, 0.18, 0.2, 0.07, 0.12, 0.01, 0.14, 0.1, 0.0, 0.0, 0.0, 0.0, 0.05, 0.0], "other_optical_frequencies_cm-1": [43, 49, 54, 61, 68, 81, 91, 95, 98, 101, 102, 107, 110, 124, 126, 144, 150, 156, 162, 164, 168, 175, 176, 190, 205, 210, 212, 215, 233, 249, 253, 258, 258, 276, 286, 313, 365, 367, 383, 396, 399, 407, 440, 449, 462, 473, 496, 523, 680, 687, 710, 722, 725, 744, 755, 780, 811, 817, 859, 868], "highest_polar_longitudinal_frequency_cm-1": 890}, "structure": {"cell": {"a": 5.269, "b": 8.353, "c": 13.798, "beta": 98.89}, "sites": [["Mn", "4e", 0.0298, 0.2343, 0.2508], ["Mn", "4e", 0.4193, 0.0767, 0.6021], ["Se", "4e", 0.1331, 0.7177, 0.5034], ["Se", "4e", 0.4854, 0.5376, 0.3144], ["O", "4e", 0.0136, 0.2403, 0.8986], ["O", "4e", 0.1157, 0.2474, 0.091], ["O", "4e", 0.2291, 0.0446, 0.7406], ["O", "4e", 0.3087, 0.6082, 0.0016], ["O", "4e", 0.3302, 0.0633, 0.2756], ["O", "4e", 0.3567, 0.7244, 0.322]], "relaxed_in": "r²SCAN+U (U = 1.7 eV on Mn)", "starting_structure": "a measured one from the Crystallography Open Database"}, "ground_state": {"method": "r²SCAN+U", "program": "dft", "energy_above_hull_meV_per_atom": 6, "magnetic_order": "antiferromagnetic"}, "notes_on_the_results": {"notes": ["Of the 5.35 that the ions add to the mean permittivity, 0.79 comes from the vibration at 120 cm⁻¹ (kinetic energy 63% O and 30% Mn) and 0.69 from that at 82 cm⁻¹ (38% O, 33% Se and 29% Mn). The lowest vibration that adds 0.1 or more is at 79 cm⁻¹ (50% Se, 37% O and 12% Mn), and adds 0.17. The polar vibrations' mean frequency, weighted by what each adds and taken over inverse squares, is 141 cm⁻¹. That leaves out those under 77 cm⁻¹, which together add only 0.10.", "The lowest optical vibration's kinetic energy is 46% Se, 27% O and 27% Mn, and the highest one's 87% O and 13% Se.", "The structure's symmetry forbids piezoelectricity.", "For comparison, the crystal was relaxed again and calculated wholly in PBEsol, with a U of 3.9 eV on Mn. Its volume there is 0.2% smaller. That gives a mean electronic permittivity of 3.57 and a static one of 9.75, with the lowest vibration at 39 cm⁻¹. That relaxation, and any run in PBEsol with phonons or Berry phases, count in this record's times, but not in its values.", "The remaining notes are on the crystal's structure and ground state.", "The crystal lies 6 meV per atom above another structure of this formula, a measured one (COD 7008301) in space group P2_1/c too but with its atoms arranged differently."]}, "run_times": {"this_property": ["r²SCAN+U finite-difference Γ-point phonons with their ground state (40 atoms, 20 k-points, spin-polarised): 1.8 h on 16 vCPUs (AMD EPYC).", "r²SCAN+U single point with Berry-phase polarisation, 61 runs (40 atoms, 30 k-points, spin-polarised): 5.1 to 12 min each on 16 vCPUs (AMD EPYC), summing to 6.8 h.", "HSE06 single point (40 atoms, 6 k-points, spin-polarised): 93 s on 16 vCPUs (AMD EPYC).", "HSE06 DFPT permittivity and Born charges with their ground state (40 atoms, 6 k-points, spin-polarised): 27 min on 32 vCPUs (AMD EPYC).", "PBEsol+U single point, 2 runs (40 atoms, spin-polarised): 22 s (20 k-points) and 80 s (72 k-points) on 16 vCPUs (AMD EPYC).", "PBEsol+U relaxation (40 atoms, 20 k-points, spin-polarised, 6 steps): 62 s on 16 vCPUs (AMD EPYC).", "PBEsol+U single point with band energies, 3 runs (40 atoms, 72 k-points, spin-polarised): from 1.8 min (bands at 21 k-points) to 3.1 min (bands at 90 k-points) on 16 vCPUs (AMD EPYC), summing to 7.2 min.", "PBEsol+U DFPT Γ-point phonons, permittivity and Born charges with their ground state (40 atoms, 20 k-points, spin-polarised): 3.9 h on 16 vCPUs (AMD EPYC).", "Together these used 218 vCPU-hours."]}}